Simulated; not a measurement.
{"title": "Cd dissolved in θ-TaN", "series": ["Cd in conducting nitrides, between the sites", "Cd in conducting nitrides, on a metal's site", "Cd in conducting nitrides, on a non-metal's site", "Guests in θ-TaN, between the sites", "Guests in θ-TaN, on the N site", "Guests in θ-TaN, on the Ta site"], "method": "Plane-wave PAW DFT in our DFT code, in a neutral periodic cell of the ideal crystal, of fixed size, at 0 K, with no zero-point energy or spin–orbit coupling. The learned potential PET-OMat-S 1.0 proposed starting structures, and gives none of the values. r²SCAN relaxed them with quicker settings: a 2×2×2 k-mesh, a smearing of 0.2 eV, coarser grids, larger cores for a host's late metals, and plane waves that fade out around 390 eV. r²SCAN's energies are single points at those structures, on a 6×6×6 mesh (interpolated from a coarser one) with that cutoff at 510 eV and a search for lower electronic and magnetic states, and are extrapolated from a smearing of 0.1 eV to none. PBEsol, RPBE and optB86b-vdW gave single points on the coarse mesh, with spin only where r²SCAN has moments and with those structures stretched to each one's own lattice, and take r²SCAN's correction for the mesh. Tantalum has 13 valence electrons.", "definitions": "A solution energy is that of putting one guest atom in the crystal, and is positive where that costs energy. The guest comes from hexagonal close-packed Cd. A removed host atom goes to a reservoir at either of two limits. Each is where the host meets that pure element (body-centred cubic Ta; N₂ gas) or, if that comes first, where the other element's vacancies cost nothing. Each method has its own limits, which are named as in r²SCAN. These are outer bounds, which ignore antisites, the host's other compounds and any that the guest would form. A relaxation volume is by how much the defect would swell the crystal at a fixed shape (which the bulk modulus also assumes), from the cell's pressure. The strain energy is roughly what that swelling would take off the solution energy, and hasn't been taken off. A route's highest saddle includes the making of any vacancy, and so is its activation energy in equilibrium, along its easiest direction. Routes and sites that aren't listed aren't compared, and may be lower.", "known_errors": "These solution energies haven't been checked against measurements. Interstitials' barriers in compounds haven't been checked against measurements. In compounds, activation energies were on average 51% off the measured ones, and 9 of 10 were too high. That misses our mark for the values. In tests, a final mesh 1.6 times as dense moved 9 solution energies by 0.03 eV on average (0.9% of their size, and 0.06 eV at most). Cells of twice the size moved 15 solution energies by 0.05 eV on average (1.4% of their size, and 0.19 eV at most). VASP in our DFT code's place moved 9 solution energies by 0.01 eV on average (0.3% of their size, and 0.03 eV at most).", "doubts": ["Some of these results are doubtful; see the notes after them."], "host": {"name": "θ-TaN", "structure": "WC type", "space_group": "P-6m2 (187)", "r²SCAN lattice constants, Å": [2.936, 2.936, 2.885], "r²SCAN bulk modulus, GPa": 357, "supercell": "128 sites, at least 11.54 Å from their images", "formation energy, eV per atom": {"r²SCAN": -1.33, "PBEsol": -1.33, "RPBE": -0.94, "optB86b-vdW": -1.33}, "r²SCAN mean Bader charges, e": {"Ta": 1.66, "N": -1.66}, "r²SCAN chemical potentials, in eV from the pure elements'": {"Ta-rich": {"Ta": 0.0, "N": -2.65}, "N-rich": {"Ta": -2.65, "N": 0.0}}}, "sites": {"on the Ta site": {"solution energy, eV": {"against pure Ta": {"r²SCAN": 5.56, "PBEsol": 5.37, "RPBE": 5.23, "optB86b-vdW": 5.36}, "Ta-rich": {"r²SCAN": 5.56, "PBEsol": 5.37, "RPBE": 5.23, "optB86b-vdW": 5.36}, "N-rich": {"r²SCAN": 2.9, "PBEsol": 2.7, "RPBE": 3.34, "optB86b-vdW": 2.69}}, "agreement": "r²SCAN, PBEsol, RPBE and optB86b-vdW put its value against pure Ta from 5.23 to 5.56 eV, a spread of 6% of r²SCAN's value.", "in r²SCAN": {"guest's nearest atoms' distances, Å": {"N": [2.37, 2.37, 2.37, 2.37, 2.37, 2.37], "Ta": [2.86, 2.86, 2.94, 2.94, 2.94, 2.94, 2.94, 2.94]}, "guest's Bader charge, e": 0.76, "guest's Bader volume, Å³": 12.6, "guest's moment, μB": 0.04, "relaxation volume, Å³": 3.7, "those distances in the perfect crystal, Å": {"N": [2.23, 2.23, 2.23, 2.23, 2.23, 2.23], "Ta": [2.88, 2.88]}, "guest's distance from the site, Å": 0.0, "largest move of a host atom, Å": 0.14, "strain energy of the fixed cell, eV": 0.01, "atoms around the guest (x y z from it, Å)": "N 0.00 1.80 1.53; N 0.00 1.80 -1.53; N -1.56 -0.91 -1.53; N 1.56 -0.91 1.53; N -1.56 -0.91 1.53; N 1.56 -0.91 -1.53; Ta 0.00 0.00 -2.86; Ta 0.00 0.00 2.86; Ta -2.94 -0.02 0.00; Ta -1.46 2.55 0.00; Ta 2.94 -0.02 0.00; Ta 1.46 2.55 0.00; Ta -1.48 -2.54 0.00; Ta 1.48 -2.54 0.00"}}, "on the N site": {"solution energy, eV": {"against pure N": {"r²SCAN": 14.03, "PBEsol": 13.56, "RPBE": 12.77, "optB86b-vdW": 13.49}, "Ta-rich": {"r²SCAN": 11.38, "PBEsol": 10.9, "RPBE": 10.88, "optB86b-vdW": 10.82}, "N-rich": {"r²SCAN": 14.03, "PBEsol": 13.56, "RPBE": 12.77, "optB86b-vdW": 13.49}}, "agreement": "r²SCAN, PBEsol, RPBE and optB86b-vdW put its value against pure N from 12.77 to 14.03 eV, a spread of 9% of r²SCAN's value.", "in r²SCAN": {"guest's nearest atoms' distances, Å": {"Ta": [2.42, 2.42, 2.42, 2.42, 2.43, 2.43], "N": [2.96, 2.96, 2.97, 2.97, 2.98, 2.98, 2.99, 2.99]}, "guest's Bader charge, e": -0.7, "guest's Bader volume, Å³": 14.8, "guest's moment, μB": 0.33, "relaxation volume, Å³": 19.1, "those distances in the perfect crystal, Å": {"Ta": [2.23, 2.23, 2.23, 2.23, 2.23, 2.23], "N": [2.88, 2.88]}, "guest's distance from the site, Å": 0.02, "largest move of a host atom, Å": 0.2, "strain energy of the fixed cell, eV": 0.29, "atoms around the guest (x y z from it, Å)": "Ta -1.61 0.91 1.57; Ta -1.61 0.91 -1.57; Ta 1.61 0.90 1.57; Ta 1.61 0.90 -1.57; Ta 0.01 -1.86 -1.57; Ta 0.01 -1.86 1.57; N -1.51 2.55 0.00; N 1.52 2.55 0.00; N 0.01 -0.02 2.97; N 0.01 -0.02 -2.97; N -2.98 0.01 0.00; N -1.46 -2.60 0.00; N 2.99 0.01 0.00; N 1.47 -2.60 0.00"}}, "added, as an interstitial": {"solution energy, eV": {"r²SCAN": 15.64, "PBEsol": 15.22, "RPBE": 14.77, "optB86b-vdW": 15.05}, "agreement": "r²SCAN, PBEsol, RPBE and optB86b-vdW put it from 14.77 to 15.64 eV, a spread of 6% of r²SCAN's value.", "in r²SCAN": {"form": "The guest is on a site of Ta, 0.61 Å from its centre. Empty or shared site: Ta (3.5 Å from the guest). An atom of Ta (2.3 Å from the guest) lies off the sites, 2.01 Å from an atom of N. An atom of Ta (4.6 Å from the guest) lies off the sites, 1.92 Å from an atom of N.", "guest's nearest atoms' distances, Å": {"N": [2.14, 2.14, 2.16], "Ta": [2.27, 2.37]}, "guest's Bader charge, e": 0.3, "guest's Bader volume, Å³": 13.0, "guest's moment, μB": 0.0, "relaxation volume, Å³": 30.1, "atoms around the guest (x y z from it, Å)": "N -0.02 1.90 0.98; N 1.64 -0.97 0.98; N -1.67 -0.96 0.98; Ta -0.04 -0.02 -2.27; Ta -0.04 -0.02 2.37; N -0.02 1.97 -2.08; N 1.70 -1.00 -2.08; N -1.78 -1.03 -2.05; Ta 1.44 2.54 -0.61; Ta 2.92 -0.03 -0.61; Ta 1.46 -2.55 -0.62; Ta -1.48 2.54 -0.62; Ta -1.52 -2.56 -0.59; Ta -2.98 -0.03 -0.59; N 2.91 1.68 0.83; N -0.02 -3.40 0.83; N -2.95 1.68 0.83", "strain energy of the fixed cell, eV": 0.73}}}, "compared": {"Ta-rich": {"lowest of these sites": {"r²SCAN": "Ta site", "PBEsol": "Ta site", "RPBE": "Ta site", "optB86b-vdW": "Ta site"}, "each route's highest saddle over the guest on its lowest site, eV": {"as an interstitial": {"r²SCAN": 12.36, "PBEsol": 12.0, "RPBE": 11.83, "optB86b-vdW": 11.91}, "by Ta vacancies": {"r²SCAN": 6.59, "PBEsol": 6.55, "RPBE": 5.86, "optB86b-vdW": 6.5}, "by N vacancies": {"r²SCAN": 11.32, "PBEsol": 10.49, "RPBE": 10.51, "optB86b-vdW": 10.48}}, "lowest of these routes": {"r²SCAN": "by Ta vacancies", "PBEsol": "by Ta vacancies", "RPBE": "by Ta vacancies", "optB86b-vdW": "by Ta vacancies"}}, "N-rich": {"lowest of these sites": {"r²SCAN": "Ta site", "PBEsol": "Ta site", "RPBE": "Ta site", "optB86b-vdW": "Ta site"}, "each route's highest saddle over the guest on its lowest site, eV": {"as an interstitial": {"r²SCAN": 15.01, "PBEsol": 14.67, "RPBE": 13.72, "optB86b-vdW": 14.57}, "by Ta vacancies": {"r²SCAN": 3.94, "PBEsol": 3.88, "RPBE": 3.97, "optB86b-vdW": 3.83}, "by N vacancies": {"r²SCAN": 19.28, "PBEsol": 18.49, "RPBE": 16.18, "optB86b-vdW": 18.48}}, "lowest of these routes": {"r²SCAN": "by Ta vacancies", "PBEsol": "by Ta vacancies", "RPBE": "by Ta vacancies", "optB86b-vdW": "by Ta vacancies"}}}, "notes_on_the_results": {"doubts": ["The final run for the guest on the N site fell 0.10 eV into another electronic or magnetic state, and the atoms weren't relaxed again.", "In r²SCAN the guest and a vacancy on the N sites still attract by 0.22 eV when 5.09 Å apart. If that comes from the cell's size, that site's solution, binding and activation energies are off by up to as much.", "With the quicker settings r²SCAN also found a structure 0.56 eV under the lowest interstitial, in which the defect has come apart or disordered the host. It isn't counted.", "The route as an interstitial has doubts, which its own record lists.", "The route by N vacancies has doubts, which its own record lists."]}, "run_times": ["r²SCAN relaxation of the perfect supercell, in our DFT code (128 atoms): 56 s on 16 vCPUs (AMD EPYC).", "r²SCAN single points at the full cutoff, on the fine mesh with a search for lower electronic states, and on the coarse mesh, in our DFT code (128 atoms): 532 s on 16 vCPUs (AMD EPYC).", "single points in PBEsol, RPBE, optB86b-vdW, in our DFT code (128 atoms): 117 s on 8 vCPUs (AMD EPYC).", "relaxations of a reference crystal or molecule in each functional, in our DFT code, 8 runs (1 to 2 atoms): 5 to 23 s each on 8 vCPUs (AMD EPYC).", "a search for single sites' forms with the learned potential PET-OMat-S 1.0, which only proposes structures, 2 runs (128 atoms): 62 to 69 s each on 4 vCPUs (AMD EPYC).", "r²SCAN relaxations of one site, in our DFT code, 2 runs (128 atoms): 102 to 124 s each on 8 vCPUs (AMD EPYC 9755).", "r²SCAN single points at the full cutoff, on the fine mesh with a search for lower electronic states, and on the coarse mesh, in our DFT code, 6 runs (128 to 129 atoms): 33 to 107 s each on one H100.", "single points in PBEsol, RPBE, optB86b-vdW, in our DFT code, 3 runs (128 to 129 atoms): 32 to 46 s each on one H100.", "a search for forms and paths with the learned potential PET-OMat-S 1.0, which only proposes structures, 2 runs (129 atoms): 2,135 to 2,898 s each on 8 vCPUs (AMD EPYC, Intel Xeon).", "a stretch of the search for the lowest path, which is many r²SCAN relaxations and elastic bands, in our DFT code (129 atoms): 717 s on one H100."]}